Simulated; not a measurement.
{"property": "local vibrational modes of a defect", "host": "bulk hexagonal BN", "formula": "BN", "defect": "O on a site of N paired with an interstitial H", "symbol": "O_N–H_i", "charge": "0", "space_group_of_the_host": "P6_3/mmc", "series": ["Local modes of an interstitial H paired with another defect, in bulk hexagonal BN", "Local modes of O_N–H_i in bulk hexagonal BN, by charge", "Local modes of O_N–H_i(0) across hosts"], "method": "Every value is calculated by DFT, and not measured, in the plane-wave PAW program VASP 6.6.1, and is in the meta-GGA r²SCAN unless it's under another method's name. The cell has 96 sites, on the measured lattice (Wyckoff, Crystal Structures, volume 1, 1963), with one mean-value k-point, a cutoff of 500 eV and the PAW files B_GW, H_GW, N_GW_new and O_GW_new. Each run began with a rough one in PBEsol. The form and spin that it starts from were the lowest at this charge in HSE06, in a search of many sites, shapes and spins in our DFT code, on an earlier build, in which this charge is stable for some Fermi levels. That leaves out states whose carrier spreads into the host's bands. Such a search misses a lower form in about 4% of cases. r²SCAN relaxed that start, and moved each light atom (H#2 and O#1) by ±0.02 Å along three axes. The other force constants began as the perfect supercell's in r²SCAN, with guessed springs for new bonds. Those that a local mode needs were then calculated, by further moves along it, until at least 95% of it lay along calculated moves. That analysis is by our own code. To compare methods, the screened hybrid HSE06 and the GGAs PBEsol and RPBE were each set to relax the defect in that cell, and to move it there along the highest of those modes, up to three (only the highest of a degenerate set), allowing for a small change in their shape. All keep that one lattice. Each method's own would change its values. A stretch's anharmonic levels solve Schrödinger's equation on r²SCAN's curve along that mode alone. That leaves out its coupling to bends, rotation and the neighbours' own motion, which matters most for H between two atoms or in a strong hydrogen bond. There is no dispersion term, spin–orbit coupling, temperature or zero-point expansion of the lattice.", "lab_check": "For modes of H, r²SCAN passed a check against 43 measured lines, mostly stretches, in Si, Ge, III–V and II–VI compounds and oxides. Taking the anharmonic fundamental where one is given, it was 3.3% off on average and 12% at worst, and its changes between defects in one host were 15% off, with the right sign in all 61 that were over 3%. Ten of those stretches have only a harmonic value, which was 5% too high on average. With the same anharmonic shifts, HSE06 was about 4% off (mostly too high), PBEsol 6% (mostly too low) and RPBE 3%. For modes of heavier atoms, r²SCAN passed a check against 45 measured lines in semiconductors, with none in an oxide. It found no mode for one. Its harmonic values of the rest were 2.0% off on average and 9% at worst, and its changes between defects in one host were 8% off, with the right sign in 269 of the 270 that were over 3%. HSE06 was about 2% off, and PBEsol and RPBE 3 to 4% too low. Over both H and heavier atoms, 45 isotope shifts were 4.6% off. Most of the measured lines were read in abstracts, reviews and tables, and no mode in a gap of the host's bands was among them.", "known_error": "In 95 defects in oxides, nitrides and other crystals with wide gaps, a cell of about twice this size changed local modes by 0.5% on average and 2.6% at most, but for one that relaxed otherwise. A 2×2×2 k-mesh changed those of about 120 defects by 0.2% on average and 3% at most. Harder PAW files at 950 eV changed 115 defects' modes by 0.5% on average and 7% at most. Moving every atom changed three defects' by at most 0.2%. A mode near a band's edge can count as local in one cell and not in another, and one can be missed if it's weakly localised, above all in a gap, or if it lies mostly on a displaced neighbour. Under 1,000 cm⁻¹ HSE06's values, which come from its forces, are now and then rough. ", "definitions": "A local mode here lies outside the perfect crystal's phonon bands (over 1% above their top, or in a gap and 2.5% clear of them), and has at least 30% of its kinetic energy on the light atoms and their neighbours. The defect's other atoms may have modes of their own, which are given apart, and only where they were calculated and lie over 2% above the bands. The point group is that of the atoms within about 3 Å of the defect, to 0.05 Å. Modes that it makes degenerate are given as one, at their mean, since the cell's shape and its k-points can split them, and can lower the point group too. Wavenumbers are harmonic unless they're called anharmonic, and are for each element's commonest isotope. Whether a mode shows in infrared absorption or Raman scattering isn't calculated. A light atom's force constants and own wavenumbers are with every other atom held, along its three principal axes, and aren't lines of a spectrum. Its quartiles are those of the wavenumbers among which its kinetic energy along that axis is shared once all atoms move. Inside the host's bands these are rough, since they rest mostly on the perfect crystal's force constants, and are no sharp lines. A small v is a vacancy.", "structure_in_r²SCAN": {"shape": "One O lies 0.36 Å from a 3-fold site of N, with 3 B at 1.44 to 1.71 Å. One H lies between the sites, with 1 B at 1.19 Å. Those two atoms are 2.14 Å apart.", "point_group": "Cs", "atoms_Å": {"O#1": "0.000 0.000 0.000", "H#2": "-1.009 0.581 -1.801", "B#3": "-1.362 0.784 -0.683", "B#4": "-0.051 -1.425 -0.167", "B#5": "1.210 0.757 -0.172"}, "largest_force_left_eV/Å": 0.008}, "electrons_in_r²SCAN": {"net_spin_μB": 0, "least_gap_within_one_spin_at_the_k_point_eV": 4.77, "energies_of_other_net_spins_above_it_unrelaxed_eV": {"2 μB": 4.86}}, "top_of_the_host's_phonon_bands_in_r²SCAN": "1541 cm⁻¹, from the force constants of a perfect cell of 168 sites. Those lack the long-range field of the longest longitudinal optical waves, which may lie higher, or in a gap. Without that field a gap among the optical bands can also close, and a mode in it then isn't listed.", "local_modes": [{"r²SCAN_wavenumber_cm⁻¹": 2649, "degeneracy": 1, "lies": "72% above the host's phonon bands", "motion": "It mainly stretches B#3–H#2.", "shares_of_its_kinetic_energy": {"H#2": 0.93, "B#3": 0.07}, "moves_for_a_longest_of_1": {"H#2": "0.26 -0.15 -0.95", "B#3": "-0.03 0.02 0.08"}, "changes_of_bonds_with_those_moves": {"H#2–B#3": 1.08}, "direction_of_H#2's_move": "17° from the c axis", "isotopes_in_r²SCAN": [{"change": "D in place of H at H#2", "wavenumber_cm⁻¹": 1942, "shift_cm⁻¹": -706.6, "ratio_of_H's_to_D's": 1.364}, {"change": "¹⁰B in place of ¹¹B at B#3", "wavenumber_cm⁻¹": 2658, "shift_cm⁻¹": 8.9}], "anharmonic_in_r²SCAN": {"fundamental_cm⁻¹": 2578, "change_from_the_harmonic_%": -2.7, "first_overtone_cm⁻¹": 5090, "fundamental_with_D_cm⁻¹": 1904, "ratio_of_H's_to_D's": 1.354, "change_in_B#3–H#2_in_Å_and_energy_in_eV": ["-0.298 1.807", "-0.149 0.341", "0.000 0.000", "0.149 0.212", "0.298 0.695", "0.447 1.306"], "notes": ["Of the terms that are left out, the neighbours' giving way to its mean pull would by itself lower it by roughly 1%."]}, "by_method_cm⁻¹": {"r²SCAN": 2649, "HSE06": 2676, "PBEsol": 2535, "RPBE": 2622}, "methods'_range_as_%_of_their_mean": 5.4}], "light_atoms_in_r²SCAN": [{"atom": "H#2", "neighbours_Å": {"B#3": 1.19}, "principal_axes": [{"axis": "-0.26 0.15 0.96", "force_constant_eV/Å²": 24.4, "own_wavenumber_cm⁻¹": 2564, "quartiles_cm⁻¹": [2650, 2650, 2650]}, {"axis": "0.83 -0.47 0.30", "force_constant_eV/Å²": 4.69, "own_wavenumber_cm⁻¹": 1125, "quartiles_cm⁻¹": [1140, 1140, 1190]}, {"axis": "-0.49 -0.87 0.00", "force_constant_eV/Å²": 4.0, "own_wavenumber_cm⁻¹": 1038, "quartiles_cm⁻¹": [960, 1060, 1100]}], "harmonic_zero_point_energy_saved_by_D_meV": 83}, {"atom": "O#1", "neighbours_Å": {"B#4": 1.436, "B#5": 1.437, "B#3": 1.713}, "principal_axes": [{"axis": "-0.49 -0.87 0.00", "force_constant_eV/Å²": 42.2, "own_wavenumber_cm⁻¹": 847, "quartiles_cm⁻¹": [550, 880, 980]}, {"axis": "-0.87 0.49 0.01", "force_constant_eV/Å²": 26.5, "own_wavenumber_cm⁻¹": 672, "quartiles_cm⁻¹": [470, 570, 720]}, {"axis": "0.01 0.00 1.00", "force_constant_eV/Å²": 9.82, "own_wavenumber_cm⁻¹": 409, "quartiles_cm⁻¹": [180, 220, 330]}]}], "bonds_by_method_Å": {"H#2–B#3": {"r²SCAN": 1.19, "HSE06": 1.19, "PBEsol": 1.209, "RPBE": 1.194}, "mean from O#1 to B#4 and B#5": {"r²SCAN": 1.437, "HSE06": 1.436, "PBEsol": 1.442, "RPBE": 1.444}}, "host_crystal": {"primitive_cell_Å": ["2.5040 0.0000 0.0000", "-1.2520 2.1685 0.0000", "0.0000 0.0000 6.6610"], "supercell_matrices": {"96 sites": [[3, 0, 1], [-3, 0, 1], [-2, -4, -1]]}}, "run_times": ["r²SCAN relaxation, force constants and local modes, in VASP, in the small cell (97 atoms): 2,065 s on 16 vCPUs (AMD EPYC).", "HSE06 relaxation and displacements, in VASP, in the small cell (97 atoms): 2,036 s on 16 vCPUs (AMD EPYC).", "PBEsol relaxation and displacements, in VASP, in the small cell (97 atoms): 208 s on 16 vCPUs (AMD EPYC).", "RPBE relaxation and displacements, in VASP, in the small cell (97 atoms): 264 s on 16 vCPUs (AMD EPYC).", "r²SCAN single point at another spin, in VASP, in the small cell (97 atoms): 134 s on 16 vCPUs (AMD EPYC)."]}